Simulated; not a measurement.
{"formula": "RhGa3", "space_group": "P4_2/mnm", "property": "relaxed structure and ground state", "method": {"name": "r²SCAN", "program": "ABINIT 10.8.3", "in_general": "The crystal is relaxed with density functional theory in ABINIT, a plane-wave PAW code, using r²SCAN, a meta-GGA functional, with spin. DFT starts from a learned potential's guess (PET-MAD or PET-OMat) where that lies near the starting structure, and from the starting structure too where the guess goes far. A few collinear magnetic orders are tried wherever a moment survives, and the relaxation keeps the starting symmetry unless such an order lowers it. All this is at 0 K, for perfectly ordered crystals, without zero-point energy, spin–orbit coupling, a Hubbard U or long-range dispersion forces. ABINIT's PAW files are the JTH set, which was made with PBE."}, "structure": {"cell": {"a": 6.487, "c": 6.588}, "sites": [["Rh", "4f", 0.1597, 0.1597, 0], ["Ga", "4c", 0, 0.5, 0], ["Ga", "8j", 0.3575, 0.3575, 0.248]], "relaxed_in": "r²SCAN", "starting_structure": "a calculated one from the Materials Project", "before_relaxation": {"space_group": "P4_2/mnm", "cell": {"a": 6.484, "c": 6.594}, "sites": [["Rh", "4f", 0.1601, 0.1601, 0], ["Ga", "4c", 0, 0.5, 0], ["Ga", "8j", 0.3571, 0.3571, 0.2493]]}}, "values": {"volume_Å3_per_atom": 17.33, "density_g_per_cm3": 7.48, "formation_energy_eV_per_atom": -0.429, "band_gap_eV": 0.0, "magnetic_order": "none"}, "notes_on_the_results": {"notes": ["Relaxed RhGa₃: space group P4_2/mnm, 16 atoms in the primitive cell, 17.33 Å³ per atom, 7.48 g/cm³", "Neighbours: Rh has 8 Ga (4 at 2.44 and 4 at 2.57 Å) and 1 Rh at 2.93 Å. Ga1 has 2 Rh at 2.44 Å (180° apart) and 8 Ga (4 at 2.98 and 4 at 3.00 Å). Ga2 has 3 Rh (1 at 2.44 and 2 at 2.57 Å) and 5 Ga (1 at 2.61, 2 at 2.98 and 2 at 3.00 Å).", "Formation energy: −0.429 eV per atom, from fcc Rh (space group Fm-3m) and α-Ga (space group Cmce).", "Magnetism: no moments survive from a start with parallel spins.", "Band gap (r²SCAN): none, as the valence and conduction bands overlap, by at least 0.50 eV. The density of states at the Fermi level, averaged over about 0.1 eV, is 0.15 per eV per atom."]}, "run_times": {"this_calculation": ["ABINIT, r²SCAN single point, 2 runs (16 atoms): 4.3 min (3×3×3 k-mesh, spin-polarised, light settings) and 9.4 min (180 k-points) on 16 vCPUs (Intel Xeon).", "The learned potential PET-OMat, finite-difference Hessian to precondition DFT's relaxation (16 atoms): 10 s on 4 vCPUs (Intel Xeon).", "ABINIT, r²SCAN relaxation (16 atoms, 5×5×5 k-mesh, 5 steps): 40 min on 16 vCPUs (Intel Xeon).", "ABINIT, r²SCAN single point with band energies (16 atoms, 144 k-points, bands at 254 k-points): 21 min on 16 vCPUs (Intel Xeon).", "Together these used 20 vCPU-hours."]}}